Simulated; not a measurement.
{"formula": "Pt2SnSe6", "space_group": "C2/m", "property": "refractive index and optical absorption", "method": {"name": "r²SCAN+rVV10 by independent particles, moved to HSE06's gap, without excitons, local fields, phonons or spin–orbit coupling", "program": "dft", "known_error": "In our tests on 54 crystals with direct gaps over 1.2 eV, it missed the refractive index measured below the gap by 3% on average, while Abbe numbers were about a quarter too high, and absorption near the edge was often only half the measured."}, "notes": ["Local fields would lower the index and the absorption most for light polarised perpendicular to its layers. In our tests on four layered semiconductors, that index less the one within the layers was 0.2 to 0.6 too high, so a large birefringence may be half the real one, and a small one many times too small or of the wrong sign. If p, d or f levels of Pt form a band edge, spin–orbit coupling mixes them, which can brighten a weak or forbidden transition, though not one that parity forbids.", "The onsets share the error of HSE06's gap. In our tests on nine compounds of Pd, Pt or Ir without moments, none an oxide, fluoride or chloride, HSE06 missed the measured gap by 0.3 eV on average, either way.", "Coordinates of k are in the reciprocal axes of the conventional cell."], "caution": "The crystal's structure or ground state is in some doubt; see the notes after the results.", "values": {"refractive_index_at_long_wavelengths": 3.61, "electronic_permittivity": 13.0, "refractive_index_at_589_nm": 5.1, "refractive_index_at_589_nm_by_polarisation": {"at 32° from a": 4.67, "at 55° from c": 5.09, "along b": 5.51}, "birefringence_at_long_wavelengths": 0.38, "birefringence_at_589_nm": 0.845, "abbe_number": null, "onset_of_direct_absorption_at_1_per_μm_eV": 1.61, "onset_above_band_gap_eV": 0.6, "onset_of_direct_absorption_at_10_per_μm_eV": 1.97, "direct_absorption_at_589_nm_per_μm": 26, "efficiency_of_an_ideal_solar_cell_0.5_μm_thick_by_direct_absorption_percent": 16.2}, "structure": {"cell": {"a": 11.86, "b": 3.745, "c": 10.378, "beta": 113.6}, "sites": [["Pt", "4i", 0.3312, 0, 0.6642], ["Sn", "2a", 0, 0, 0], ["Se", "4i", 0.0136, 0, 0.2655], ["Se", "4i", 0.3229, 0, 0.4195], ["Se", "4i", 0.3217, 0, 0.9018]], "relaxed_in": "r²SCAN+rVV10", "starting_structure": "a guess, made by putting other elements into another crystal's structure, and relaxing or resizing it with learned potentials"}, "ground_state": {"method": "r²SCAN+rVV10", "program": "dft", "energy_above_hull_meV_per_atom": 1, "magnetic_order": "none"}, "notes_on_the_results": {"notes": ["Every transition is moved up by 0.36 eV, which makes the least direct gap 1.60 eV, as in HSE06. The band gap in HSE06 is 1.01 eV, and without phonons nothing is absorbed between the two.", "The transition across r²SCAN+rVV10's least direct gap, at a point near k = (0, 0, 0.33), is weak: its Kane energy 2|p|²/m is 0.12 eV, as a mean over polarisations. The first transition at that point whose mean Kane energy is 1 eV or more lies 0.44 eV higher.", "The polarisations' onsets lie close together: their spread, from where one reaches 1 per μm to where all do, is 0.02 eV.", "Up to 9 eV, the mean ε₂, smoothed, has peaks of 19 at 2.9 eV and 8.9 at 6.4 eV.", "Light of 589 nm lies above the direct gap, so the index there is the real part of a complex one, which we haven't tested and which can change fast with the wavelength. The mean index doesn't rise from 656 nm to 486, where it is 4.59 and 4.30, so it has no Abbe number.", "Sunlight (AM1.5G) offers 47.9 mA/cm² above the band gap of 1.01 eV, of which a film 500 nm thick on a mirror, with no reflection at its front, absorbs 25.2 by direct transitions. With only the radiative loss of a perfect absorber with that gap, a film's efficiency would be 16.2%. With so indirect a gap a real film also absorbs with a phonon's help, as silicon does, and could be far more efficient.", "The remaining notes are on the crystal's structure and ground state.", "At its size, the gap in r²SCAN+rVV10 is typically 20 to 40% too narrow, by our tests, and can be under half the real one."]}, "run_times": {"this_property": ["HSE06 single point with band energies (9 atoms, 100 k-points, bands at 8 k-points): 85 s on 16 vCPUs (AMD EPYC).", "HSE06 single point (9 atoms, 100 k-points): 3.0 min on 16 vCPUs (AMD EPYC).", "r²SCAN+rVV10 single point with independent-particle optics, 2 runs (9 atoms, 180 k-points): 35 s (1 k-point for the optics, 24 empty bands) and 8.7 min (50 empty bands) on 4 vCPUs (AMD EPYC).", "Together these used 1.8 vCPU-hours."]}}